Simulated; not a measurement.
{"formula": "MgHfIn", "space_group": "P6_3/mmc", "property": "relaxed structure and formation energy", "method": {"name": "r²SCAN", "program": "dft", "known_error": "On alloys and other crystals with few anions or none in our tests, it missed measured formation enthalpies by 0.05 eV per atom and volumes by 1.5% on average. Its competing phases and elements may have used any of our builds. Put on one zero, their energies agreed within 0.13 meV per atom in nine of ten, but about one magnetic run in fifty ended in another state."}, "notes": ["A learned potential took the relaxation's first steps, and DFT finished it. No distortion of lower symmetry was looked for, except any that an order of spins or orbitals brings, so the crystal may be unstable against one.", "The values with spin–orbit coupling rest on a further run, with no atom moved. All the others leave it out.", "The hull is built from a list of measured and predicted phases of these elements, in the same method. Most of those were relaxed by a learned potential and then loosely by DFT, which in a few left the potential's cell as it was.", "In our tests the cohesive energies of 22 transition metals missed by 0.4 eV per atom on average, and a compound carries its elements' errors in proportion.", "The states at the Fermi level are averaged over about 0.1 eV.", "The formation energy is relative to hcp Mg, hcp Hf and tetragonal In.", "Our list of phases has no other structure of this formula, so none was compared."], "values": {"formation_energy_eV_per_atom": -0.163, "energy_above_hull_meV_per_atom": 20, "cohesive_energy_eV_per_atom": 3.65, "band_gap_eV": 0.0, "states_at_fermi_level_per_eV_per_atom": 0.3, "unenhanced_sommerfeld_coefficient_mJ_per_K2_per_mol_of_atoms": 0.72, "density_g_per_cm3": 8.35, "volume_Å3_per_atom": 21.04, "magnetic_order": "none", "formation_energy_with_spin_orbit_eV_per_atom": -0.166, "band_gap_with_spin_orbit_eV": 0.0, "states_at_fermi_level_with_spin_orbit_per_eV_per_atom": 0.3, "dimensions_of_bonding": 3, "is_polar": false, "nearest_neighbours_Å": {"Mg–In": 2.78, "Hf–Hf": 3.15}, "neighbours": {"Mg": "5 In (3 at 2.78 and 2 at 3.15 Å) and 6 Hf at 3.19 Å", "Hf": "2 Hf at 3.15 Å, 6 Mg at 3.19 Å and 6 In at 3.19 Å", "In": "5 Mg (3 at 2.78 and 2 at 3.15 Å) and 6 Hf at 3.19 Å"}, "lowest_mixture_of_other_formulas": [{"formula": "Hf2In", "space_group": "I4/mmm", "share_of_atoms": 0.4, "formation_energy_eV_per_atom": -0.22, "structure_is_by_analogy": true}, {"formula": "Mg3In", "space_group": "Pm-3m", "share_of_atoms": 0.4, "formation_energy_eV_per_atom": -0.111, "structure_is_from": "the Materials Project"}, {"formula": "MgHf2In3", "space_group": "Cmmm", "share_of_atoms": 0.2, "formation_energy_eV_per_atom": -0.254, "structure_is_by_analogy": true}], "energy_above_that_mixture_meV_per_atom": 20}, "structure": {"cell": {"a": 4.807, "c": 6.309}, "sites": [["Mg", "2c", "1/3", "2/3", 0.25], ["Hf", "2a", 0, 0, 0], ["In", "2d", "1/3", "2/3", 0.75]], "relaxed_in": "r²SCAN", "before_relaxation": {"source": "a calculated one from the Alexandria database", "space_group": "P6_3/mmc", "cell": {"a": 4.834, "c": 6.347}, "sites": [["Mg", "2c", "1/3", "2/3", 0.25], ["Hf", "2a", 0, 0, 0], ["In", "2d", "1/3", "2/3", 0.75]]}}, "notes_on_the_results": {"notes": ["No lower state came from starting with parallel spins."]}, "run_times": {"relaxation_and_ground_state": ["The learned potential PET-MAD, first guess at the structure, which DFT may not use (6 atoms): 22 s on 4 vCPUs (Intel Xeon).", "r²SCAN single point, 5 runs (6 atoms): from 7 s (384 k-points, light settings) to 13 s (800 k-points) on 4 vCPUs (AMD EPYC), summing to 51 s.", "r²SCAN relaxation (6 atoms, 384 k-points, 4 steps): 13 s on 4 vCPUs (AMD EPYC).", "r²SCAN single point with band energies (6 atoms, 448 k-points, bands at 162 k-points): 10 s on 4 vCPUs (AMD EPYC).", "r²SCAN single point with density of states (6 atoms, 180 k-points, 1,440-point k-mesh for the density of states): 13 s on 4 vCPUs (AMD EPYC).", "r²SCAN+SOC single point with density of states (6 atoms, 180 k-points, 1,440-point k-mesh for the density of states): 15 s on 16 vCPUs (AMD EPYC).", "Together these used 11 vCPU-minutes."]}}